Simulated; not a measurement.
{"formula": "C10H12CuN4O6", "space_group": "P-1", "property": "electric field gradients and quadrupole couplings", "method": {"name": "r²SCAN+rVV10", "program": "dft", "known_error": "In our tests on 74 crystals, none a known magnet or with a U, 83 quadrupole couplings lay typically 10% from the measured ones, but small ones can be far off, and in four salts with nearly degenerate d orbitals Fe's Mössbauer splittings were mostly 1.6 to 3 times too large."}, "notes": ["The gradients are for atoms at rest. Vzz is the tensor's principal value of largest size. A coupling is the size of eQVzz/h, for the isotope's tabulated quadrupole moment Q (Stone, IAEA, INDC(NDS)-0833, 2021). A site's number counts its element's sites in the structure's order.", "The gradients are those of the magnetic state, whose order, uneven filling of the orbitals or slight distortion can give a site a gradient or an asymmetry that the structure's symmetry forbids. Where it makes a site's atoms differ, the largest is given. An NQR line leaves out the hyperfine field of that order, which would split it.", "Our tests had no ²H, and no ¹⁴N in a molecule. Where water or a CH₃, NH₃ or NH₄ group turns, a measured coupling is an average, and can be far smaller.", "The remaining notes are on the crystal's structure and ground state.", "r²SCAN binds monovalent Cu in oxides too weakly against divalent Cu and the metal, by about 0.1 eV for each Cu atom in our test against measurement. So it makes Cu₂O unstable against CuO and Cu, though the real one is stable.", "Without a U, the gap in r²SCAN+rVV10 of a compound with moments on an open d shell can be several times too narrow.", "r²SCAN+rVV10 can choose the wrong magnetic order, or give one to a crystal that really has none."], "caution": "Some of these results are doubtful; see the notes after them.", "values": {"sites": {"Cu": {"Vzz_1e21_V_per_m2": -12.3, "asymmetry": 0.14, "Vzz_axis": "at 82° to its shortest bond (to N)", "isotope": "63Cu", "quadrupole_coupling_size_MHz": 65.5, "highest_NQR_line_MHz": 32.9}, "C1": {"Vzz_1e21_V_per_m2": 0.73, "asymmetry": 0.25}, "C2": {"Vzz_1e21_V_per_m2": -1.19, "asymmetry": 0.22}, "C3": {"Vzz_1e21_V_per_m2": -1.38, "asymmetry": 0.24}, "C4": {"Vzz_1e21_V_per_m2": 3.52, "asymmetry": 0.41}, "C5": {"Vzz_1e21_V_per_m2": -2.05, "asymmetry": 0.23}, "C6": {"Vzz_1e21_V_per_m2": 3.43, "asymmetry": 0.32}, "C7": {"Vzz_1e21_V_per_m2": -2.54, "asymmetry": 0.4}, "C8": {"Vzz_1e21_V_per_m2": -1.17, "asymmetry": 0.34}, "C9": {"Vzz_1e21_V_per_m2": -2.12, "asymmetry": 0.18}, "C10": {"Vzz_1e21_V_per_m2": -2.33, "asymmetry": 0.52}, "O1": {"Vzz_1e21_V_per_m2": 10.4, "asymmetry": 0.5, "isotope": "17O", "quadrupole_coupling_size_MHz": 6.43, "highest_NQR_line_MHz": 1.85}, "O2": {"Vzz_1e21_V_per_m2": -14.2, "asymmetry": 0.24, "isotope": "17O", "quadrupole_coupling_size_MHz": 8.77, "highest_NQR_line_MHz": 2.6}, "O3": {"Vzz_1e21_V_per_m2": -11.1, "asymmetry": 0.87, "isotope": "17O", "quadrupole_coupling_size_MHz": 6.85, "highest_NQR_line_MHz": 1.85}, "O4": {"Vzz_1e21_V_per_m2": 10.3, "asymmetry": 0.57, "isotope": "17O", "quadrupole_coupling_size_MHz": 6.36, "highest_NQR_line_MHz": 1.8}, "O5": {"Vzz_1e21_V_per_m2": -14.2, "asymmetry": 0.25, "isotope": "17O", "quadrupole_coupling_size_MHz": 8.78, "highest_NQR_line_MHz": 2.6}, "O6": {"Vzz_1e21_V_per_m2": -12.9, "asymmetry": 0.87, "isotope": "17O", "quadrupole_coupling_size_MHz": 8.01, "highest_NQR_line_MHz": 2.16}, "N1": {"Vzz_1e21_V_per_m2": -4.01, "asymmetry": 0.84, "isotope": "14N", "quadrupole_coupling_size_MHz": 1.98, "highest_NQR_line_MHz": 1.9}, "N2": {"Vzz_1e21_V_per_m2": -3.81, "asymmetry": 0.58, "isotope": "14N", "quadrupole_coupling_size_MHz": 1.88, "highest_NQR_line_MHz": 1.68}, "N3": {"Vzz_1e21_V_per_m2": -3.88, "asymmetry": 0.86, "isotope": "14N", "quadrupole_coupling_size_MHz": 1.92, "highest_NQR_line_MHz": 1.85}, "N4": {"Vzz_1e21_V_per_m2": -3.83, "asymmetry": 0.66, "isotope": "14N", "quadrupole_coupling_size_MHz": 1.89, "highest_NQR_line_MHz": 1.73}, "H1": {"Vzz_1e21_V_per_m2": 2.7, "asymmetry": 0.07, "isotope": "2H", "quadrupole_coupling_size_MHz": 0.187, "highest_NQR_line_MHz": 0.143}, "H2": {"Vzz_1e21_V_per_m2": 2.71, "asymmetry": 0.01, "isotope": "2H", "quadrupole_coupling_size_MHz": 0.187, "highest_NQR_line_MHz": 0.141}, "H3": {"Vzz_1e21_V_per_m2": 2.95, "asymmetry": 0.09, "isotope": "2H", "quadrupole_coupling_size_MHz": 0.204, "highest_NQR_line_MHz": 0.158}, "H4": {"Vzz_1e21_V_per_m2": 3.1, "asymmetry": 0.12, "isotope": "2H", "quadrupole_coupling_size_MHz": 0.214, "highest_NQR_line_MHz": 0.167}, "H5": {"Vzz_1e21_V_per_m2": 3.14, "asymmetry": 0.12, "isotope": "2H", "quadrupole_coupling_size_MHz": 0.217, "highest_NQR_line_MHz": 0.169}, "H6": {"Vzz_1e21_V_per_m2": 2.96, "asymmetry": 0.07, "isotope": "2H", "quadrupole_coupling_size_MHz": 0.205, "highest_NQR_line_MHz": 0.157}, "H7": {"Vzz_1e21_V_per_m2": 2.92, "asymmetry": 0.12, "isotope": "2H", "quadrupole_coupling_size_MHz": 0.202, "highest_NQR_line_MHz": 0.158}, "H8": {"Vzz_1e21_V_per_m2": 2.88, "asymmetry": 0.14, "isotope": "2H", "quadrupole_coupling_size_MHz": 0.199, "highest_NQR_line_MHz": 0.156}, "H9": {"Vzz_1e21_V_per_m2": 3.06, "asymmetry": 0.08, "isotope": "2H", "quadrupole_coupling_size_MHz": 0.212, "highest_NQR_line_MHz": 0.163}, "H10": {"Vzz_1e21_V_per_m2": 3.46, "asymmetry": 0.12, "isotope": "2H", "quadrupole_coupling_size_MHz": 0.239, "highest_NQR_line_MHz": 0.187}, "H11": {"Vzz_1e21_V_per_m2": 2.95, "asymmetry": 0.1, "isotope": "2H", "quadrupole_coupling_size_MHz": 0.204, "highest_NQR_line_MHz": 0.158}, "H12": {"Vzz_1e21_V_per_m2": 3.81, "asymmetry": 0.1, "isotope": "2H", "quadrupole_coupling_size_MHz": 0.264, "highest_NQR_line_MHz": 0.204}}}, "structure": {"cell": {"a": 7.794, "b": 9.056, "c": 9.088, "alpha": 72.28, "beta": 75.11, "gamma": 83.19}, "sites": [["Cu", "2i", 0.1413, 0.237, 0.0356], ["C", "2i", 0.018, 0.4744, 0.7771], ["C", "2i", 0.0428, 0.7569, 0.6431], ["C", "2i", 0.0571, 0.3829, 0.335], ["C", "2i", 0.0788, 0.6744, 0.1866], ["C", "2i", 0.1376, 0.9492, 0.693], ["C", "2i", 0.2152, 0.4315, 0.7173], ["C", "2i", 0.225, 0.9498, 0.5418], ["C", "2i", 0.2489, 0.354, 0.2622], ["C", "2i", 0.4848, 0.2947, 0.098], ["C", "2i", 0.4592, 0.6632, 0.7908], ["O", "2i", 0.045, 0.7853, 0.0682], ["O", "2i", 0.176, 0.6844, 0.2702], ["O", "2i", 0.2624, 0.0061, 0.0312], ["O", "2i", 0.2874, 0.3345, 0.8217], ["O", "2i", 0.29, 0.4876, 0.577], ["O", "2i", 0.4727, 0.9038, 0.2367], ["N", "2i", 0.0247, 0.8281, 0.7549], ["N", "2i", 0.1633, 0.8278, 0.5133], ["N", "2i", 0.3023, 0.3054, 0.133], ["N", "2i", 0.3908, 0.3742, 0.3113], ["H", "2i", 0.0049, 0.4986, 0.8906], ["H", "2i", 0.0434, 0.403, 0.4498], ["H", "2i", 0.1481, 0.0255, 0.7608], ["H", "2i", 0.2007, 0.7937, 0.4121], ["H", "2i", 0.1762, 0.9289, 0.0446], ["H", "2i", 0.326, 0.0212, 0.454], ["H", "2i", 0.3272, 0.9601, 0.1166], ["H", "2i", 0.3845, 0.4179, 0.4045], ["H", "2i", 0.3282, 0.6581, 0.7752], ["H", "2i", 0.4285, 0.0435, 0.8465], ["H", "2i", 0.4392, 0.7408, 1.0036], ["H", "2i", 0.4863, 0.2043, 0.751]], "relaxed_in": "r²SCAN+rVV10", "starting_structure": "a measured one from the Crystallography Open Database"}, "ground_state": {"method": "r²SCAN+rVV10", "program": "dft", "energy_above_hull_meV_per_atom": 160, "magnetic_order": "antiferromagnetic", "kind_of_order_is_decided_in_this_method": false}, "notes_on_the_results": {"notes": ["By Löwdin's projections, Cu's d orbitals hold 9.30 electrons, and dxy + dx²−y² − (dxz + dyz)/2 − dz² is −0.58, with z along the axis of Vzz. These counts move charge from anions to cations, so they compare only between sites with like neighbours, and to about 0.03 electron. A positive imbalance makes Vzz more positive, but uneven p orbitals, which aren't counted, often outweigh it.", "Where the asymmetry is near 1, Vzz's sign and axis say little.", "The remaining notes are on the crystal's structure and ground state.", "Its volume ends 5% smaller than in the measured structure from which it began. The calculation leaves out thermal and zero-point expansion.", "The magnetic order is undecided, since the lowest states are too close to rank with confidence.", "The gap depends on the order: in r²SCAN+rVV10 and on the same k-points, another state, with a net moment of 1.0 μB per formula unit, has a gap that is 0.07 eV narrower."]}, "run_times": {"this_property": ["r²SCAN+rVV10 single point with electric field gradients (66 atoms, 75 k-points, spin-polarised): 7.8 min on 16 vCPUs (Intel Xeon).", "r²SCAN+rVV10 single point (66 atoms, 75 k-points, spin-polarised): 8.8 min on 16 vCPUs (Intel Xeon).", "Together these used 4.4 vCPU-hours."]}}